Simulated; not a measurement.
{"formula": "TlAgS", "space_group": "Pnma", "property": "Seebeck coefficient against doping and temperature", "of": {"carriers": "electrons"}, "method": {"name": "Boltzmann equation at a constant relaxation time, on r²SCAN's bands with spin–orbit coupling", "program": "The DFT code and BoltzTraP2 26.3.1", "known_error": "In our tests on 18 doped crystals with gaps under 1 eV in r²SCAN, it missed 76 measured coefficients by 24 μV/K in the median, and nine in ten by under 100. Our checks add no k-points between the lines that a note describes, so a value can occasionally be off by several times what they show, above all where many bands cross near an edge, as in a supercell."}, "notes": ["The undoped values hang on the gap, and the coefficient above all on the assumption that electrons and holes have the same relaxation time. At 300 K they hold only for a perfect crystal, since a real one's defects can outnumber so few carriers.", "Each mass is that of one parabolic band with as many electrons and the same conductivity or Seebeck coefficient. Those are of the electrons alone, and count the undoped crystal's own among them.", "The values without an axis are for grains of all orientations side by side.", "While one sign of carrier conducts, the coefficient depends on how the relaxation time changes with energy, and not on its length. The second set of values has scattering in proportion to the density of states, which in doped crystals missed measurements by more, nearly always falling short, and sometimes had the wrong sign.", "Doping only moves the Fermi level in the static crystal's bands, which is crude at 10²¹ per cm³. Phonon drag and polarons are left out, and whether the crystal can be so doped or so heated isn't calculated.", "The remaining notes are on the crystal's structure and ground state.", "r²SCAN puts Cu's and Ag's filled d levels too high, so such a compound's gap is typically 0.6 to 1.1 eV too narrow, and can close."], "caution": "Some of these results are doubtful; see the notes after them.", "structure": {"cell": {"a": 9.235, "b": 4.4, "c": 7.181}, "sites": [["Tl", "4c", -0.0011, 0.25, 0.2279], ["Ag", "4c", 0.2349, 0.25, 0.5721], ["S", "4c", 0.3053, 0.25, 0.9105]], "relaxed_in": "r²SCAN", "starting_structure": "a calculated one from the Materials Project"}, "values": {"net_doping_per_cm3": [1e+18, 1e+19, 1e+20, 1e+21], "seebeck_coefficient_microvolt_per_K": {"300 K": [-410, -215, -60, null], "600 K": [-450, -290, -114, null], "900 K": [-158, -309, -166, -99]}, "seebeck_coefficient_with_scattering_by_density_of_states_microvolt_per_K": {"300 K": [-385, -191, -39, null], "600 K": [-440, -257, -77, null], "900 K": [-313, -284, -107, 22]}, "seebeck_coefficient_by_axis_microvolt_per_K": {"a": {"300 K": [-428, -234, -73, null], "600 K": [-499, -315, -136, null], "900 K": [-407, -368, -199, -116]}, "b": {"300 K": [-407, -212, -57, null], "600 K": [-450, -285, -108, null], "900 K": [-163, -302, -155, -79]}, "c": {"300 K": [-408, -213, -58, null], "600 K": [-423, -287, -110, null], "900 K": [-33, -286, -165, -114]}}, "conductivity_over_relaxation_time_1e18_per_ohm_m_s": {"300 K": [0.074, 0.74, 6.9, null], "600 K": [0.076, 0.71, 6.6, null], "900 K": [0.29, 0.73, 6.3, 46]}, "conductivity_over_relaxation_time_by_axis_1e18_per_ohm_m_s": {"a": {"300 K": [0.029, 0.29, 3.6, null], "600 K": [0.034, 0.33, 3.7, null], "900 K": [0.12, 0.38, 3.7, 41]}, "b": {"300 K": [0.14, 1.4, 12, null], "600 K": [0.14, 1.3, 11, null], "900 K": [0.48, 1.3, 11, 60]}, "c": {"300 K": [0.057, 0.56, 5.1, null], "600 K": [0.059, 0.53, 4.9, null], "900 K": [0.25, 0.55, 4.6, 35]}}, "undoped_seebeck_coefficient_microvolt_per_K": {"300 K": -303, "600 K": -144, "900 K": -86}, "undoped_seebeck_coefficient_with_scattering_by_density_of_states_microvolt_per_K": {"300 K": -705, "600 K": -405, "900 K": -295}, "undoped_seebeck_coefficient_by_axis_microvolt_per_K": {"a": {"300 K": -703, "600 K": -464, "900 K": -393}, "b": {"300 K": -442, "600 K": -186, "900 K": -94}, "c": {"300 K": null, "600 K": 44, "900 K": 50}}, "undoped_conductivity_over_relaxation_time_1e18_per_ohm_m_s": {"300 K": 4.3e-05, "600 K": 0.025, "900 K": 0.27}, "undoped_conductivity_over_relaxation_time_by_axis_1e18_per_ohm_m_s": {"a": {"300 K": 1.3e-05, "600 K": 0.0084, "900 K": 0.1}, "b": {"300 K": 7.3e-05, "600 K": 0.042, "900 K": 0.45}, "c": {"300 K": 4.4e-05, "600 K": 0.024, "900 K": 0.25}}, "undoped_carriers_of_each_sign_per_cm3": {"300 K": 380000000000000.0, "600 K": 2.3e+17, "900 K": 2.6e+18}, "fermi_level_above_the_conduction_band_bottom_eV": {"300 K": [-0.06, 0.0, 0.15, null], "600 K": [-0.17, -0.05, 0.13, null], "900 K": [-0.22, -0.12, 0.1, 0.48]}, "conductivity_mass_in_electron_masses": {"300 K": [0.38, 0.38, 0.41, null], "600 K": [0.4, 0.4, 0.42, null], "900 K": [0.42, 0.42, 0.45, 0.62]}, "seebeck_mass_in_electron_masses": {"300 K": [0.52, 0.51, 0.44, null], "600 K": [0.48, 0.47, 0.45, null], "900 K": [0.49, 0.49, 0.51, 1.2]}, "highest_power_factor_over_relaxation_time_1e10_W_per_m_K2_s": {"300 K": 8.0, "600 K": 27, "900 K": 45}, "doping_at_that_power_factor_per_cm3": {"300 K": 8e+20, "600 K": 9e+20, "900 K": 1e+21}, "seebeck_coefficient_at_that_power_factor_microvolt_per_K": {"300 K": -44, "600 K": -78, "900 K": -99}, "with_a_coefficient_of_at_least_100_microvolt_per_K": {"highest_power_factor_over_relaxation_time_1e10_W_per_m_K2_s": {"300 K": 3.8, "600 K": 8.9, "900 K": 44}, "doping_at_that_power_factor_per_cm3": {"300 K": 2e+19, "600 K": 6e+19, "900 K": 9e+20}, "seebeck_coefficient_at_that_power_factor_microvolt_per_K": {"300 K": -154, "600 K": -150, "900 K": -101}}, "gap_of_these_bands_eV": 0.56}, "ground_state": {"method": "r²SCAN", "program": "dft", "energy_above_hull_meV_per_atom": 13, "magnetic_order": "none"}, "notes_on_the_results": {"notes": ["The undoped crystal's own electrons and holes change the coefficient by 10 μV/K or more up to 10¹⁸ per cm³ at 600 K and up to 10¹⁹ at 900 K, and the second set's often at heavier doping and lower temperature too. Those values hang on the gap, and on giving electrons and holes the same relaxation time. r²SCAN usually makes a gap too narrow. HSE06 gives these bands a gap of 0.98 eV.", "The bands have a gap of 0.56 eV, against a gap of 0.65 eV without spin–orbit coupling.", "Within 0.3 eV of their bottom, the conduction bands have minima at Γ (one valley).", "The sums count the calculated bands' states within 1.2 eV of the band edges, with BoltzTraP2's limit on the Fermi function's argument (fd._FD_XMAX) set to 60. For the second set, our script finds the mean squared velocity at each energy in bins of 0.005 meV, on up to eight randomly shifted k-meshes.", "BoltzTraP2 interpolated the bands from 325 k-points that symmetry leaves distinct, and misses further points near the edges by about 1 meV. The crystal's lattice planes lie up to 9.2 Å apart, so each k-point near a band edge was put on a line of 12 across the zone, at right angles to those planes. As a check, the sums were repeated with lines of half as many, and with a Fourier series that is smoother from one line to the next, each time with other random shifts. That changes the given tables of Seebeck coefficients and conductivities by 5% or less, with a coefficient's size taken as at least 86 μV/K and at most 500. Any that it changes by over 5%, or doesn't give, is null, as is an axis's coefficient wherever its conductivity is. So is any mass or power factor that rests on one, or itself changes by over 10%, or whose best doping isn't settled.", "A Seebeck coefficient is also null where the Fermi level would lie over 0.5 eV beyond the gap, which wasn't calculated.", "The highest power factor is sought among the dopings of 10¹⁷ to 10²¹ per cm³ that give the coefficient the carriers' own sign, and leave the Fermi level within 0.5 eV of the gap. At 300, 600 and 900 K it is still rising at one of those limits. At 300, 600 and 900 K its coefficient is under 100 μV/K in size, so the carriers' own conduction of heat would leave a poor thermoelectric.", "The remaining notes are on the crystal's structure and ground state.", "The crystal's relaxation moved far from the starting structure."]}, "run_times": {"this_property": ["r²SCAN+SOC single point with band energies, 4 runs (12 atoms, 60 k-points): from 18 s (bands at 6 k-points) to 39 s (bands at 70 k-points) on 16 vCPUs (Intel Xeon), summing to 1.9 min.", "r²SCAN+SOC single point with band energies (12 atoms, 60 k-points, bands at 180 k-points): 4.5 min on 16 vCPUs (Intel Xeon).", "BoltzTraP2, band interpolation and Boltzmann transport, 3 runs (12 atoms, 9 bands): from 11 s to 20 s (both of those: 325 irreducible k-points) on 4 vCPUs (Intel Xeon), summing to 50 s.", "BoltzTraP2, band interpolation and search for valleys (12 atoms, 9 bands, 151 irreducible k-points): 6 s on 4 vCPUs (AMD EPYC).", "Together these used 1.8 vCPU-hours."]}}